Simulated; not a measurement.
{"series": "Permittivity and gap: perovskite LaMO₃, as a (001) film at −3% biaxial strain", "what_changes": "M", "about": "These values are gathered from the members' own records, and the series may have further members that aren't given here. A pair of members is compared in the methods that have both. The methods disagree on it if two put it in opposite orders, each by more than any stated margin, and it's otherwise too close to tell if one is within that margin. Signs are counted likewise. A percentage is null where the mean size is within the margin. Agreement between methods doesn't show that they're right.", "quantities": [{"quantity": "1000 over the static permittivity normal to the film", "methods_and_checks": ["DFT in VASP at 0 K, in small ordered cells, from structures that the learned potential PET-MAD proposed. Each functional has its own relaxations. A ferroelectric cell's permittivity is that of one frozen domain. So a dopant or strain that makes it more polar can lower it here, and yet raise it at room temperature, by bringing the Curie point nearer. No such permittivity has a check against measurements. Of the checks against measurements that bear on such cells, r²SCAN+rVV10 passed 2 and missed 1, as the members' records say."], "members": [{"member": "Al", "r²SCAN+rVV10": 33.1, "PBEsol": 33.1, "LDA": 35.7}, {"member": "Lu", "r²SCAN+rVV10": 28.7, "PBEsol": 26.8, "LDA": 28.4}, {"member": "Sc", "r²SCAN+rVV10": 29.3, "PBEsol": 27.1, "LDA": 28.8}], "agreement": {"margin": 0.5, "all methods": {"on_each_member's_sign": {"agree": 3, "disagree": 0}, "on_each_pair's_order": {"agree": 2, "disagree": 0, "too_close_to_tell": 1}}, "PBEsol against r²SCAN+rVV10": {"on_each_member's_sign": {"agree": 3, "disagree": 0}, "on_each_pair's_order": {"agree": 2, "disagree": 0, "too_close_to_tell": 1}, "mean_difference": -1.37, "mean_absolute_difference_as_percent_of_the_mean_size": 4.5, "mean_absolute_difference_in_changes_between_members_as_percent_of_their_mean_size": 50.0}, "LDA against r²SCAN+rVV10": {"on_each_member's_sign": {"agree": 3, "disagree": 0}, "on_each_pair's_order": {"agree": 2, "disagree": 0, "too_close_to_tell": 1}, "mean_difference": 0.6, "mean_absolute_difference_as_percent_of_the_mean_size": 3.7, "mean_absolute_difference_in_changes_between_members_as_percent_of_their_mean_size": 70.5}}}, {"quantity": "1000 over the mean static permittivity", "methods_and_checks": ["DFT in VASP at 0 K, in small ordered cells, from structures that the learned potential PET-MAD proposed. Each functional has its own relaxations. A ferroelectric cell's permittivity is that of one frozen domain. So a dopant or strain that makes it more polar can lower it here, and yet raise it at room temperature, by bringing the Curie point nearer. No such permittivity has a check against measurements. Of the checks against measurements that bear on such cells, r²SCAN+rVV10 passed 2 and missed 1, as the members' records say."], "members": [{"member": "Al", "r²SCAN+rVV10": 43.3, "PBEsol": 42.1, "LDA": 45.0}, {"member": "Lu", "r²SCAN+rVV10": 34.3, "PBEsol": 30.4, "LDA": 31.9}, {"member": "Sc", "r²SCAN+rVV10": 36.2, "PBEsol": 33.7, "LDA": 35.5}], "agreement": {"margin": 0.5, "all methods": {"on_each_member's_sign": {"agree": 3, "disagree": 0}, "on_each_pair's_order": {"agree": 3, "disagree": 0}}, "PBEsol against r²SCAN+rVV10": {"on_each_member's_sign": {"agree": 3, "disagree": 0}, "on_each_pair's_order": {"agree": 3, "disagree": 0}, "mean_difference": -2.53, "mean_absolute_difference_as_percent_of_the_mean_size": 6.7, "mean_absolute_difference_in_changes_between_members_as_percent_of_their_mean_size": 30.0}, "LDA against r²SCAN+rVV10": {"on_each_member's_sign": {"agree": 3, "disagree": 0}, "on_each_pair's_order": {"agree": 3, "disagree": 0}, "mean_difference": -0.467, "mean_absolute_difference_as_percent_of_the_mean_size": 4.2, "mean_absolute_difference_in_changes_between_members_as_percent_of_their_mean_size": 45.6}}}, {"quantity": "the permittivity between fields of ±1 MV/cm normal to the film", "methods_and_checks": ["DFT in VASP at 0 K, in small ordered cells, from structures that the learned potential PET-MAD proposed. Each functional has its own relaxations. For such cells it has no check against measurements."], "members": [{"member": "Al", "r²SCAN+rVV10": 30.2, "PBEsol": 30.2, "LDA": 28.1}, {"member": "Lu", "r²SCAN+rVV10": 34.9, "PBEsol": 37.8, "LDA": 35.5}, {"member": "Sc", "r²SCAN+rVV10": 34.0, "PBEsol": 37.0, "LDA": 34.8}], "agreement": {"margin": 1.0, "all methods": {"on_each_member's_sign": {"agree": 3, "disagree": 0}, "on_each_pair's_order": {"agree": 2, "disagree": 0, "too_close_to_tell": 1}}, "PBEsol against r²SCAN+rVV10": {"on_each_member's_sign": {"agree": 3, "disagree": 0}, "on_each_pair's_order": {"agree": 2, "disagree": 0, "too_close_to_tell": 1}, "mean_difference": 1.97, "mean_absolute_difference_as_percent_of_the_mean_size": 6.0, "mean_absolute_difference_in_changes_between_members_as_percent_of_their_mean_size": 63.8}, "LDA against r²SCAN+rVV10": {"on_each_member's_sign": {"agree": 3, "disagree": 0}, "on_each_pair's_order": {"agree": 2, "disagree": 0, "too_close_to_tell": 1}, "mean_difference": -0.233, "mean_absolute_difference_as_percent_of_the_mean_size": 3.5, "mean_absolute_difference_in_changes_between_members_as_percent_of_their_mean_size": 61.7}}}, {"quantity": "the gap, in eV", "methods_and_checks": ["DFT in VASP at 0 K, in small ordered cells, from structures that the learned potential PET-MAD proposed. Each functional has its own relaxations, but for the hybrids and any G₀W₀, which are on the r²SCAN+rVV10 structures. Of the checks against measurements that bear on such cells, HSE06 passed 1 and missed none, as the members' records say."], "members": [{"member": "Al", "r²SCAN+rVV10": 3.45, "PBEsol": 2.96, "LDA": 2.96, "HSE06": 4.4, "dielectric-dependent hybrid": 4.78}, {"member": "Lu", "r²SCAN+rVV10": 5.1, "PBEsol": 4.48, "LDA": 4.42, "HSE06": 6.48, "dielectric-dependent hybrid": 6.86}, {"member": "Sc", "r²SCAN+rVV10": 4.49, "PBEsol": 3.89, "LDA": 3.86, "HSE06": 5.84, "dielectric-dependent hybrid": 6.02}], "agreement": {"margin": 0.02, "all methods": {"on_each_member's_sign": {"agree": 3, "disagree": 0}, "on_each_pair's_order": {"agree": 3, "disagree": 0}}, "PBEsol against r²SCAN+rVV10": {"on_each_member's_sign": {"agree": 3, "disagree": 0}, "on_each_pair's_order": {"agree": 3, "disagree": 0}, "mean_difference": -0.57, "mean_absolute_difference_as_percent_of_the_mean_size": 13.1, "mean_absolute_difference_in_changes_between_members_as_percent_of_their_mean_size": 7.9}, "LDA against r²SCAN+rVV10": {"on_each_member's_sign": {"agree": 3, "disagree": 0}, "on_each_pair's_order": {"agree": 3, "disagree": 0}, "mean_difference": -0.6, "mean_absolute_difference_as_percent_of_the_mean_size": 13.8, "mean_absolute_difference_in_changes_between_members_as_percent_of_their_mean_size": 11.5}, "HSE06 against r²SCAN+rVV10": {"on_each_member's_sign": {"agree": 3, "disagree": 0}, "on_each_pair's_order": {"agree": 3, "disagree": 0}, "mean_difference": 1.23, "mean_absolute_difference_as_percent_of_the_mean_size": 28.2, "mean_absolute_difference_in_changes_between_members_as_percent_of_their_mean_size": 26.1}, "dielectric-dependent hybrid against r²SCAN+rVV10": {"on_each_member's_sign": {"agree": 3, "disagree": 0}, "on_each_pair's_order": {"agree": 3, "disagree": 0}, "mean_difference": 1.54, "mean_absolute_difference_as_percent_of_the_mean_size": 35.4, "mean_absolute_difference_in_changes_between_members_as_percent_of_their_mean_size": 26.1}}}]}